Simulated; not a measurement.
{"material": "amorphous Zn₇₅Si₁₇Sn₈ oxide", "nominal_atomic_percent": {"O": 55.56, "Si": 7.56, "Sn": 3.56, "Zn": 33.33}, "how_its_cells_were_made": "The learned potential PET-MAD-S 1.6 cooled 6 melts of about 99 atoms (starting temperature 2500 to 3500 K) at 54 to 77 K/ps, with its pressure corrected to DFT's, to 45% of their starting temperature, and then to 300 K in a few ps. VASP, in r²SCAN+rVV10 without spin, then relaxed each glass's atoms and volume at 0 K. Springs kept the hot anions from pairing. So fast a quench leaves more disorder than a real glass has, and the composition may really crystallise or unmix.", "cell": "Number 3 of 6. One cell's values scatter about the glass's.", "atoms_in_the_cell": {"O": 55, "Si": 7, "Sn": 4, "Zn": 33}, "structure": {"method": "A learned potential's quench, last relaxed in r²SCAN+rVV10 by our DFT code.", "cubic_cell_side_angstrom": 10.613, "positions_angstrom": {"O": [[0.5, 5.58, 7.58], [6.42, 4.78, 5.34], [9.54, 4.12, 2.15], [2.06, 9.02, 0.42], [10.27, 1.88, 0.34], [4.22, 3.65, 8.5], [2.21, 7.33, 5.56], [2.57, 6.02, 9.26], [9.83, 3.28, 7.06], [1.0, 0.37, 6.5], [7.9, 8.33, 8.81], [9.06, 1.0, 8.59], [6.79, 3.11, 7.86], [2.06, 1.42, 1.33], [6.04, 10.56, 7.82], [8.53, 0.51, 5.97], [8.5, 5.63, 7.22], [3.48, 1.14, 6.98], [10.2, 4.99, 5.14], [5.1, 1.0, 2.03], [3.6, 5.88, 3.87], [7.83, 8.25, 5.62], [7.3, 0.25, 0.11], [8.16, 10.4, 3.16], [3.37, 9.05, 2.9], [1.43, 3.45, 9.06], [2.86, 1.11, 4.34], [2.22, 3.1, 5.97], [7.34, 3.12, 0.77], [3.99, 6.28, 1.19], [9.07, 4.5, 10.07], [9.01, 7.23, 3.05], [1.26, 4.48, 0.84], [0.28, 9.36, 4.06], [10.45, 6.83, 10.4], [7.52, 5.61, 1.48], [1.59, 0.8, 8.98], [6.03, 5.8, 9.44], [5.47, 3.93, 3.02], [6.39, 7.19, 3.22], [5.54, 10.38, 4.84], [4.32, 0.96, 9.73], [4.81, 2.76, 5.37], [1.14, 6.72, 2.63], [1.71, 3.78, 3.23], [2.78, 9.35, 7.76], [10.38, 8.54, 7.66], [7.17, 2.36, 4.24], [3.75, 5.4, 6.58], [5.03, 8.79, 10.3], [7.51, 8.16, 1.03], [10.58, 1.91, 3.72], [10.08, 9.51, 0.49], [3.91, 3.69, 0.67], [4.89, 7.46, 5.52]], "Si": [[6.03, 3.46, 4.46], [8.41, 4.34, 0.97], [3.59, 6.48, 5.41], [7.66, 7.09, 2.18], [3.36, 2.01, 5.58], [2.2, 0.25, 7.58], [9.88, 4.87, 6.74]], "Sn": [[0.58, 2.76, 1.87], [2.5, 5.27, 2.22], [4.21, 5.14, 9.92], [0.68, 5.24, 9.67]], "Zn": [[9.73, 8.4, 9.56], [9.89, 10.35, 7.12], [5.49, 2.81, 1.41], [5.35, 4.32, 6.99], [3.66, 8.29, 1.0], [4.73, 8.86, 4.21], [7.57, 4.7, 8.76], [8.83, 1.33, 4.2], [5.24, 5.78, 2.69], [1.03, 0.39, 4.52], [8.7, 7.57, 7.2], [0.06, 2.14, 8.81], [2.89, 2.24, 10.17], [6.71, 6.73, 5.18], [1.06, 0.04, 0.2], [2.45, 4.26, 7.54], [10.16, 5.7, 3.32], [9.05, 8.92, 4.2], [4.45, 9.71, 8.68], [5.33, 1.84, 8.35], [1.77, 8.22, 3.81], [6.84, 9.99, 6.13], [7.58, 10.23, 8.91], [6.55, 7.61, 10.0], [0.7, 3.37, 4.89], [0.64, 7.97, 1.15], [3.28, 0.45, 2.53], [8.22, 2.11, 7.07], [8.45, 9.89, 1.35], [8.43, 1.74, 10.49], [1.52, 7.84, 7.29], [6.39, 0.6, 3.4], [5.42, 10.61, 0.41]]}}, "density": {"method": "The volume that VASP's r²SCAN+rVV10 gave after the learned potential's quench.", "known_error": "It was 4% from the measured density (root mean square) in 45 oxide glasses and dense films.", "g_per_cm3": 5.15}, "thermal_conductivity": {"method": "Calculated by the harmonic theory of Allen and Feldman, in r²SCAN+rVV10 without spin, by our plane-wave PAW DFT code. That relaxed the cell's atoms again at its volume, to 0.003 eV/Å, and found its force constants by perturbation theory, at 500 eV and Γ. They were interpolated to 4×4×4 wavevectors, with the long-ranged forces of the Born charges. A mode's diffusivity sums its couplings to the others by the heat flux, and we gave that sum's delta function a Gaussian's standard deviation of 1.1 meV, which is four spacings of the lower half of the modes. The modes have Bose–Einstein statistics, and the structure is frozen at every temperature. Anharmonicity, the long free paths of sound waves, any electrons' heat and a film's interfaces are left out.", "known_error": "It usually reads low, and it failed its check on films. For about 55 bulk oxide glasses at room temperature, it gave a median 0.8 of the measured value, and 0.65 to 1.1 for eight in ten. About a quarter of those were measured as diffusivities, which we multiplied by our own heat capacities. For 19 oxide and nitride films the median was 0.8 too, but that range was 0.5 to 1.6, and it predicted the changes between one laboratory's films no better than assuming none. In–Zn and In–Ga–Zn oxides read 0.45 to 0.75, and no oxide of Hf or Zr could be checked. Other temperatures are nearly unchecked, and the cold values can be much lower still, as Si₃N₄'s was at 100 K.", "at_300_k_w_per_m_k": 0.726, "along_x_y_and_z_at_300_k_w_per_m_k": [0.762, 0.736, 0.679], "by_temperature_w_per_m_k": {"100 K": 0.448, "150 K": 0.566, "200 K": 0.641, "250 K": 0.691, "300 K": 0.726, "400 K": 0.768, "500 K": 0.792, "600 K": 0.806}}, "dielectric_response": {"method": "Perturbation theory in r²SCAN+rVV10 by our DFT code, on a shifted 2×2×2 mesh, with the ions' part from the harmonic modes at Γ. One soft mode can dominate that part in a cell.", "known_error": "These weren't themselves checked against measurements. In 356 oxide cells both constants were a median 2% above those of a method in VASP, whose static constant erred by about 25% against measured oxides. That one was 1.6 to 1.8 times too high for five of nine films with much La or Zr, and only 0.4 to 0.6 of the four highest measured constants, those of Nb₂O₅, SrTa₂O₆, LaLuO₃ and a bismuth borate.", "electronic_dielectric_constant": 3.72, "static_dielectric_constant": 11.8, "mean_born_charges_e": {"O": -1.96, "Si": 3.27, "Sn": 3.8, "Zn": 2.11}}, "run_times": ["r²SCAN+rVV10 relaxation, perturbation theory with a field and Allen–Feldman sums in our DFT code (99 atoms): 591 s on 16 vCPUs (AMD EPYC)."]}